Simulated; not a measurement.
{"formula": "BaAu2InSe4", "space_group": "I222", "property": "Mössbauer parameters", "of": {"nucleus": "197Au"}, "method": {"name": "r²SCAN+rVV10", "program": "dft", "known_error": "Those of linear gold(I) were 11 to 38% too small, and those of square-planar gold(III) up to 1.9 mm/s off, most of all where the measured one is near zero."}, "notes": ["Spin–orbit coupling is left out, which can move the gradients at and beside Au and In. In our tests it moved some heavy elements' by next to nothing, and Bi's in Bi₂Se₃ by over half."], "values": {"sites": {"Au": {"isomer_shift_mm_per_s": null, "quadrupole_splitting_mm_per_s": -2.43, "Vzz_1e21_V_per_m2": -22.9, "asymmetry": 0.1, "Vzz_axis": "towards a neighbouring Se"}}}, "structure": {"cell": {"a": 7.076, "b": 7.311, "c": 8.294}, "sites": [["Ba", "2a", 0, 0, 0], ["Au", "4j", 0, 0.5, 0.1724], ["In", "2c", 0, 0, 0.5], ["Se", "8k", 0.2149, 0.2028, 0.3202]], "relaxed_in": "r²SCAN+rVV10", "starting_structure": "a calculated one from the Alexandria database"}, "ground_state": {"method": "r²SCAN+rVV10", "program": "dft", "energy_above_hull_meV_per_atom": 55, "magnetic_order": "none"}, "notes_on_the_results": {"notes": ["The parameters are for atoms at rest. Velocities are for the γ ray of 77.3 keV. The splitting has the sign of eQVzz, for the ground level's tabulated quadrupole moment Q of +547 mb (Stone, IAEA, INDC(NDS)-0833, 2021).", "At Au the isomer shift comes out as +0.22 mm/s.", "By Löwdin's projections in the DFT code, Au's d orbitals hold 9.66 electrons, and dxy + dx²−y² − (dxz + dyz)/2 − dz² is +0.22, with z along the axis of Vzz. These counts move charge from anions to cations, so they compare only between sites with like neighbours, and to about 0.03 electron. A positive imbalance makes Vzz more positive, but uneven p orbitals, which aren't counted, often outweigh it.", "The isomer shift is against a source in Pt, from the density at the nucleus by a straight line that is fitted to the measured shifts of 12 sites. It misses those by nearly a fifth of their range, so the shift isn't given as a value."]}, "run_times": {"this_property": ["r²SCAN+rVV10 single point with electric field gradients (8 atoms, 2,000 k-points): 2.2 min on 4 vCPUs (Intel Xeon).", "r²SCAN+rVV10 single point with electric field gradients on a coarser k-mesh as a check (8 atoms, 10×10×10 k-mesh): 2.5 min on 4 vCPUs (Intel Xeon).", "r²SCAN+rVV10 single point (8 atoms, 432 k-points): 18 s on 16 vCPUs (AMD EPYC).", "Together these used 23 vCPU-minutes."]}}